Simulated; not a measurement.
{"formula": "Li8PbO6", "space_group": "R-3", "property": "point defect", "of": {"defect": "O vacancy"}, "method": {"name": "HSE06 supercell at one k-point, with the atoms held where r²SCAN left them after a search in PBEsol, and corrected for its size", "program": "VASP 6.6.1, with our DFT code for the band gap and the permittivities, and pydefect 0.10.1 for the correction", "known_error": "Seven anion vacancies' levels were 0.5 eV from measured ones on average."}, "notes": ["Charges from +2 to 0 were calculated, in a supercell of 90 atoms whose images lie 9.9 Å apart. There, at one mean-value k-point, away from Γ, VASP relaxed six defect structures with PBEsol, and then, with r²SCAN, the best at each charge that the defect held. A relaxation stops, often at its first step in the second functional, once it is predicted to gain under 4 meV more in the first or 8 meV in the second, and that gain is counted. One that runs out of steps may have up to 50 meV left. The size correction (after Kumagai and Oba) uses a static permittivity of 11.9 to 12.2 by axis.", "In such a compound of Pb, HSE06's gap may be too wide as well as too narrow, and the levels' depths err with it.", "The remaining notes are on the crystal's structure and ground state.", "The gap in r²SCAN is typically 20 to 30% too narrow, by our tests."], "caution": "Some of these results are doubtful; see the notes after them.", "values": {"host_band_gap_eV": 4.08, "stable_charges": [2, 0], "further_charges_may_be_stable": true, "transition_levels": [{"charges": "+2/0", "above_valence_band_eV": 2.12, "below_conduction_band_eV": 1.96}]}, "structure": {"cell": {"a": 5.521, "c": 15.626}, "sites": [["Li", "6c", 0, 0, 0.3491], ["Li", "18f", 0.0199, 0.3712, 0.8787], ["Pb", "3a", 0, 0, 0], ["O", "18f", 0.0083, 0.3559, 0.7507]], "relaxed_in": "r²SCAN", "starting_structure": "a measured one from the Crystallography Open Database"}, "ground_state": {"method": "r²SCAN", "program": "our DFT code", "energy_above_hull_meV_per_atom": 0, "magnetic_order": "none"}, "notes_on_the_results": {"notes": ["VASP then ran HSE06 on three of the defect's structures and on the perfect cell, with the atoms held. Those are the states that were stable in r²SCAN or might become so, and the hybrid hasn't tested any other charge. The valence-band top is the perfect cell's highest level, moved by r²SCAN's step from its k-point to the true top, and the gap of 4.1 eV is HSE06's by our DFT code. These values leave out spin–orbit coupling, which widens the ground state's gap by 0.02 eV.", "As the Fermi level rises through the gap, the defect's charge goes from +2 to 0. (+2/0) lies 2.12 eV above the valence-band top and 1.96 eV below the conduction-band bottom. It takes more than one electron at once, but there the charge +1 lies 0.00 eV higher, so near that a negative U isn't shown. No negative state was found to be stable in the gap.", "Counting from the valence-band top, the study from r²SCAN's energies, in the same gap, has (+2/+1) at 2.01 eV; (+1/0) at 2.21 eV.", "At a charge of +2, its 5 nearest Li (at first 1.87 to 2.12 Å away) move by 0.2 to 0.4 Å outwards, and its nearest Pb (at first 2.19 Å away) moves about 0.15 Å outwards. At a charge of 0, its 5 nearest Li (at first 1.87 to 2.12 Å away) move by 0.1 to 0.4 Å outwards, and its nearest Pb (at first 2.19 Å away) moves about 0.35 Å inwards.", "No run was made at a negative charge, since the search stops where PBEsol shows no level of the defect's own for more electrons, so such a state isn't ruled out."]}, "run_times": {"this_property": ["Our DFT code, r²SCAN single point (15 atoms, 4×4×4 k-mesh): 6 s on 4 vCPUs (AMD EPYC).", "Our DFT code, HSE06 single point with band energies (15 atoms, 50 k-points, bands at 2 k-points): 29 s on 16 vCPUs (AMD EPYC).", "Our DFT code, r²SCAN single point with band energies (15 atoms, 196 k-points, bands at 4 k-points): 7 s on 4 vCPUs (AMD EPYC).", "Our DFT code, r²SCAN DFPT Γ-point phonons, permittivity and Born charges with their ground state (15 atoms, 4×4×4 k-mesh, further k-points of its own for the field's response): 15 s on 16 vCPUs (AMD EPYC).", "pydefect, finite-size charge corrections, 8 runs: 2 to 3 s each on 4 vCPUs, summing to 20 s.", "Its runs, timed or not, include those on the perfect crystal, and the semilocal search for the defect's structures."]}}